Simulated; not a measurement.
{"property": "binding energies and charge levels of a defect pair", "host": "wurtzite GaN", "formula": "GaN", "space_group": "P6_3mc", "defect": "Cd on a site of Ga next to Ge on a site of Ga", "symbol": "Cd_Ga–Ge_Ga", "method": "The defects' values and the gaps are calculated by DFT, and not measured. The main ones are the hybrid HSE06's, with r²SCAN's beside them where those were obtained. The program is the DFT code, a plane-wave PAW code, at 420 eV, with one mean-value k-point in each supercell. In every functional the cell is held at r²SCAN's lattice, and the host's sites and the distances between them are r²SCAN's. At each charge r²SCAN relaxed many starts in the small cell (sites, bonds made or broken, spins and random moves), and the best of those in the main cell. HSE06 then relaxed the best few at the charges that might be stable, with further starts where a carrier might settle on one atom. Charged cells have Kumagai and Oba's correction (Phys. Rev. B 89, 195205), by our own code, with the static permittivity. Band edges are the perfect crystal's in the same functional, a hybrid's from a coarse mesh plus r²SCAN's change to a fine one, and they aren't shifted to the measured gap. As a check of the size, r²SCAN's lowest structures were relaxed again in the large cell. There is no spin–orbit coupling, dispersion term or vibrational energy. Each run's spin is collinear and fixed. Open shells with no net spin were tried only on dangling bonds in a covalent crystal, or where some moments had turned over by themselves. Holes on separate anions were mostly tried only with parallel spins, so their net spin is undecided.", "known_error": "Against 60 measured levels of pairs, most of them in Si and none a deep one in an oxide, this method's HSE06 missed by 0.09 eV on average and by at most 0.42, so close levels or spins may be in the wrong order, and 14 of the 60 came out metastable or at or beyond a band's edge. Against 18 measured binding energies HSE06 missed by 0.21 eV on average and by at most 0.74, nearly always binding too strongly. Other functionals' values weren't checked against measurements. Levels in wide-gap oxides and nitrides are probably less sure, since they move with the share of exact exchange. The large cell moved about 95% of r²SCAN's levels and bindings by 0.09 eV or less, though it tends to move a layered host's further. Searching 61 defects again, with three times the random moves, found a lower state in HSE06 for 5 of them, by 0.2 to 0.5 eV, and at 7 of 183 stable charges.", "definitions": "The two parts are nearest neighbours of their kinds of site, and an interstitial lies beside its partner or on an atom beside it. A binding energy is the separate parts' energy less the pair's, so it's positive where they attract. At a fixed charge the parts share it in the cheapest way that their counted states allow, which may leave a hole (h⁺) or an electron (e⁻) to the crystal. At a given Fermi level each has its own stable charge, and electrons come and go at that level. A neutral defect is the lowest of its neutral state and its charged ones with their carriers given to the crystal, at the band's edge or self-trapped. Each charge has the lowest sites, shape and spin that were found for it, so a level may join states on unlike sites. Levels are thermodynamic. Stable charges, structures and unlabelled values are HSE06's. A level at or just beyond an edge is of a localised state, and may lie inside the real gap, above all where HSE06's is too narrow. Another functional's values are for the same charges, from its own valence band, and may lie outside its own gap. They're left out where no such state was obtained in it, or its lowest isn't counted. A state isn't counted if a carrier has over 30% of its weight spread on the far half of the atoms, so shallow, hydrogen-like levels are missing, and such a donor or acceptor shows as charged across the gap. Nor is one in which the host breaks down at an extreme charge, by joining its anions with more holes than the parts bring or by further atoms leaving their sites, though most that have a milder charge's shape do count, as do most pairs with v_O at +2. Such states weren't searched in full. A state's energy is its cell's less the perfect cell's, with its electrons exchanged at the valence band's top and no reservoir for its atoms. Its nearest atoms are in Å from its middle. An atom's moment is the spin in its share of the cell, which can be a neighbour's dangling bond's. A small v is a vacancy.", "notes_with_values_in_HSE06_unless_they_name_another_method": [], "band_gap_eV": {"HSE06": 3.2, "r2SCAN": 2.35}, "binding_energies": {"at_fixed_charge": [{"reaction": "Cd_Ga(0) + Ge_Ga(+1) → Cd_Ga–Ge_Ga(+1)", "binding_eV": {"HSE06": 0.16, "r2SCAN": 0.2, "r2SCAN_in_the_large_cell": 0.22}}, {"reaction": "Cd_Ga(-1) + Ge_Ga(+1) → Cd_Ga–Ge_Ga(0)", "binding_eV": {"HSE06": 0.53, "r2SCAN": 0.53, "r2SCAN_in_the_large_cell": 0.52}}], "by_fermi_level_in_HSE06": [{"fermi_level": "the valence band's top", "reaction": "Cd_Ga(0) + Ge_Ga(+1) → Cd_Ga–Ge_Ga(+1)", "binding_eV": {"HSE06": 0.16}}, {"fermi_level": "mid-gap", "reaction": "Cd_Ga(-1) + Ge_Ga(+1) → Cd_Ga–Ge_Ga(0)", "binding_eV": {"HSE06": 0.53}}, {"fermi_level": "the conduction band's bottom", "reaction": "Cd_Ga(-1) + Ge_Ga(+1) → Cd_Ga–Ge_Ga(0)", "binding_eV": {"HSE06": 0.53}}], "between_neutral_defects_in_HSE06": {"binding_eV": {"HSE06": 3.26}, "with_their_carriers_in_the_crystal": ["Ge_Ga(+1)"]}, "further_apart_in_r2SCAN": {"charge": 0, "about": "Some pairings beyond nearest neighbours, on the nearest pair's kinds of site, each relaxed once at its spin, with no search. A negative energy means that it's bound more strongly.", "pairings": [{"sites_apart_Å": 4.5, "energy_above_the_nearest_pair_eV": {"r2SCAN": 0.2}}, {"sites_apart_Å": 4.5, "energy_above_the_nearest_pair_eV": {"r2SCAN": 0.21}}, {"sites_apart_Å": 4.5, "energy_above_the_nearest_pair_eV": {"r2SCAN": 0.22}}]}}, "stable_charges_in_HSE06": [1, 0], "charge_transition_levels": [{"transition": "(+1/0)", "above_valence_band_eV": {"HSE06": 0.09, "r2SCAN": -0.09, "r2SCAN_in_the_large_cell": -0.07}, "below_conduction_band_in_HSE06_eV": 3.11}], "parts_alone": {"Cd_Ga": {"stable_charges_in_HSE06": [0, -1], "charge_transition_levels": [{"transition": "(0/-1)", "above_valence_band_eV": {"HSE06": 0.47, "r2SCAN": 0.24, "r2SCAN_in_the_large_cell": 0.23}, "below_conduction_band_in_HSE06_eV": 2.73}]}, "Ge_Ga": {"stable_charges_in_HSE06": [1], "charge_transition_levels": []}}, "states": [{"method": "HSE06", "charge": 2, "stable_for_fermi_levels_eV": null, "net_spin_μB": 2, "structure": "One Cd lies on a 4-fold site of Ga, with 4 N at 2.14 to 2.21 Å. One Ge lies on a 4-fold site of Ga, with 4 N at 1.84 to 1.89 Å. Those two atoms are 3.22 Å apart. Its largest moments, in μB, are 0.49 on N, 0.45 on N and 0.38 on N.", "energy_eV": {"HSE06": -4983.551}, "of_which_Kumagai_Oba_correction_eV": 0.794}, {"method": "HSE06", "charge": 1, "stable_for_fermi_levels_eV": [0.0, 0.09], "net_spin_μB": 1, "structure": "One Cd lies on a 4-fold site of Ga, with 4 N at 2.13 to 2.27 Å. One Ge lies on a 4-fold site of Ga, with 4 N at 1.83 to 1.89 Å. Those two atoms are 3.25 Å apart. Its largest moments, in μB, are 0.58 on N.", "energy_eV": {"HSE06": -4983.874}, "of_which_Kumagai_Oba_correction_eV": 0.253, "nearest_atoms": ["Cd 0.82 1.40 -0.03", "Ge -0.82 -1.40 0.03", "N -0.96 0.30 -0.63", "N -2.34 -2.31 -0.57", "N 0.74 -2.26 -0.58", "N -0.79 -1.38 1.92", "N 0.81 3.44 -0.64", "N 2.58 0.36 -0.64", "N 0.81 1.39 2.25"]}, {"method": "HSE06", "charge": 0, "stable_for_fermi_levels_eV": [0.09, 3.2], "net_spin_μB": 0, "structure": "One Cd lies on a 4-fold site of Ga, with 4 N at 2.16 to 2.21 Å. One Ge lies on a 4-fold site of Ga, with 4 N at 1.83 to 1.89 Å. Those two atoms are 3.24 Å apart.", "energy_eV": {"HSE06": -4983.782}, "of_which_Kumagai_Oba_correction_eV": 0, "nearest_atoms": ["Cd 0.82 1.40 0.01", "Ge -0.82 -1.40 -0.01", "N -0.97 0.29 -0.69", "N -2.35 -2.31 -0.61", "N 0.74 -2.26 -0.62", "N -0.79 -1.38 1.88", "N 0.80 3.43 -0.71", "N 2.58 0.36 -0.71", "N 0.81 1.37 2.18"]}], "search": {"charges_tried": [-2, -1, 0, 1, 2, 3, 4], "r2SCAN_relaxations_in_the_small_cell": 323, "r2SCAN_relaxations_in_the_main_cell": 18, "HSE06_relaxations": 7}, "host_crystal": {"lattice": "relaxed in r²SCAN", "primitive_cell_Å": ["3.1830 0.0000 0.0000", "-1.5915 2.7566 0.0000", "0.0000 0.0000 5.1833"], "atoms_Å": ["Ga 0.0000 1.8377 0.0001", "Ga 1.5915 0.9189 2.5917", "N 0.0000 1.8377 1.9530", "N 1.5915 0.9189 4.5447"], "static_permittivity_in_r2SCAN_xx_yy_zz": [9.6, 9.6, 10.6], "supercells": {"small": {"atoms": 72, "nearest_image_Å": 9.9}, "main": {"atoms": 156, "nearest_image_Å": 12.6, "matrix": [[3, -1, 1], [-2, -3, 2], [1, -2, -2]], "k_point": [0.23, 0.27, 0.25]}, "large": {"atoms": 312, "nearest_image_Å": 16.4}}}, "run_times": ["search of many r²SCAN relaxations, four at a time, in the small cell, 11 runs (72 atoms): 657 to 1,193 s each on 16 vCPUs (AMD EPYC, Intel Xeon).", "r²SCAN relaxation, in the main cell, 23 runs: 49 to 199 s each on 8 vCPUs (AMD EPYC, Intel Xeon).", "HSE06 band edges, in the primitive cell (4 atoms): 11 s on 32 vCPUs (AMD EPYC).", "r²SCAN band edges, in the primitive cell, 2 runs (4 atoms): 6 to 9 s each on 32 vCPUs (AMD EPYC).", "HSE06 relaxation, in the main cell, 8 runs: 6 to 17 s each on one H100.", "r²SCAN relaxation, in the large cell: 58 s on 32 vCPUs (AMD EPYC).", "r²SCAN relaxation, in the large cell, 2 runs: 6 to 10 s each on one H100."]}